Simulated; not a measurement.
{"formula": "V10Ga6N", "space_group": "P-31m", "property": "electric field gradients and quadrupole couplings", "method": {"name": "r²SCAN", "program": "dft", "known_error": "In our tests on 74 crystals, none a known magnet or with a U, 83 quadrupole couplings lay typically 10% from the measured ones, but small ones can be far off, and in four salts with nearly degenerate d orbitals Fe's Mössbauer splittings were mostly 1.6 to 3 times too large."}, "notes": ["The gradients are for atoms at rest. Vzz is the tensor's principal value of largest size. A coupling is the size of eQVzz/h, for the isotope's tabulated quadrupole moment Q (Stone, IAEA, INDC(NDS)-0833, 2021). A site's number counts its element's sites in the structure's order.", "The gradients are those of the magnetic state, whose order, uneven filling of the orbitals or slight distortion can give a site a gradient or an asymmetry that the structure's symmetry forbids. Where it makes a site's atoms differ, the largest is given. An NQR line leaves out the hyperfine field of that order, which would split it.", "The remaining notes are on the crystal's structure and ground state.", "r²SCAN can give a metal moments that are too large, or that the real one lacks, and can choose the wrong order."], "caution": "Some of these results are doubtful; see the notes after them.", "structure": {"cell": {"a": 7.305, "c": 4.856}, "sites": [["V", "2c", "1/3", "2/3", 0], ["V", "2d", "1/3", "2/3", 0.5], ["V", "6k", 0.2265, 0, 0.2457], ["Ga", "6k", 0.4035, 0, 0.745], ["N", "1a", 0, 0, 0]], "relaxed_in": "r²SCAN", "starting_structure": "a calculated one from the Alexandria database"}, "values": {"sites": {"V1": {"Vzz_1e21_V_per_m2": -4.51, "asymmetry": 0.0, "isotope": "51V", "quadrupole_coupling_size_MHz": 5.67, "highest_NQR_line_MHz": 1.21}, "V2": {"Vzz_1e21_V_per_m2": -4.19, "asymmetry": 0.0, "isotope": "51V", "quadrupole_coupling_size_MHz": 5.27, "highest_NQR_line_MHz": 1.13}, "V3": {"Vzz_1e21_V_per_m2": 1.05, "asymmetry": 0.61, "isotope": "51V", "quadrupole_coupling_size_MHz": 1.32, "highest_NQR_line_MHz": 0.272}, "Ga": {"Vzz_1e21_V_per_m2": -6.87, "asymmetry": 0.74, "Vzz_axis": "at right angles to c", "isotope": "69Ga", "quadrupole_coupling_size_MHz": 28.4, "highest_NQR_line_MHz": 15.4}, "N": {"Vzz_1e21_V_per_m2": -0.14, "asymmetry": 0.0, "isotope": "14N", "quadrupole_coupling_size_MHz": 0.069, "highest_NQR_line_MHz": 0.052}}}, "ground_state": {"method": "r²SCAN", "program": "dft", "energy_above_hull_meV_per_atom": 0, "magnetic_order": "ferrimagnetic"}, "notes_on_the_results": {"notes": ["By Löwdin's projections, Ga's p orbital along the axis of Vzz holds 0.97 electrons, and the two across it 0.87 each on average. These counts move charge from anions to cations, so they compare only between sites with like neighbours, and to about 0.03 electron. In our tests an imbalance of under 0.2 electron followed the gradient poorly.", "At V1, V2, V3 and N, a coarser mesh of k-points may change the gradient by up to a quarter, or by 0.04 × 10²¹ V/m² where it is small."]}, "run_times": {"this_property": ["r²SCAN single point with electric field gradients, 2 runs (17 atoms, spin-polarised): 70 s (490 k-points) and 1.7 min (1,053 k-points) on 16 vCPUs (AMD EPYC).", "r²SCAN single point (17 atoms, 490 k-points, spin-polarised): 77 s on 16 vCPUs (AMD EPYC).", "Together these used 67 vCPU-minutes."]}}